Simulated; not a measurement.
{"formula": "Y2Pt5Ga4", "space_group": "Fmmm", "property": "relaxed structure and formation energy", "method": {"name": "r²SCAN", "program": "our DFT code", "known_error": "On alloys and other crystals with few anions or none in our tests, it missed measured formation enthalpies by 0.05 eV per atom and volumes by 1.5% on average. Its competing phases and elements may have used any of our builds. Put on one zero, their energies agreed within 0.13 meV per atom in nine of ten, but about one magnetic run in fifty ended in another state."}, "notes": ["The values with spin–orbit coupling rest on a further run, with no atom moved. All the others leave it out. In our tests on six compounds, our DFT code and VASP differed by 0.01 eV per atom on average in the coupling's effect on the formation energy.", "The hull is built from a list of measured and predicted phases of these elements, in the same method. Most of those were relaxed by a learned potential and then loosely by DFT, which in a few left the potential's cell as it was.", "In our tests the cohesive energies of 22 transition metals missed by 0.4 eV per atom on average, and a compound carries its elements' errors in proportion.", "The states at the Fermi level are averaged over about 0.1 eV.", "A label such as Pt1 counts that element's sites, in the structure's order.", "The formation energy is relative to hcp Y (ferromagnetic in r²SCAN, unlike the real metal; the moments lower that metal by about 40 meV per Y atom), fcc Pt and α-Ga.", "Our list of phases has no other structure of this formula, so none was compared."], "structure": {"cell": {"a": 5.568, "b": 9.423, "c": 15.458}, "sites": [["Y", "8i", 0, 0, 0.3755], ["Pt", "4a", 0, 0, 0], ["Pt", "8e", 0.25, 0.25, 0], ["Pt", "8f", 0.25, 0.25, 0.25], ["Ga", "16m", 0, 0.1555, 0.1309]], "relaxed_in": "r²SCAN", "before_relaxation": {"source": "a guess, made by putting other elements into a known structure and scaling its cell", "space_group": "Fmmm", "cell": {"a": 5.595, "b": 9.672, "c": 15.068}, "sites": [["Y", "8i", 0, 0, 0.3634], ["Pt", "4a", 0, 0, 0], ["Pt", "8e", 0.25, 0.25, 0], ["Pt", "8f", 0.25, 0.25, 0.25], ["Ga", "16m", 0, 0.1605, 0.1272]]}}, "values": {"formation_energy_eV_per_atom": -0.93, "energy_above_hull_meV_per_atom": 110, "cohesive_energy_eV_per_atom": 5.29, "band_gap_eV": 0.0, "states_at_fermi_level_per_eV_per_atom": 0.39, "unenhanced_sommerfeld_coefficient_mJ_per_K2_per_mol_of_atoms": 0.93, "density_g_per_cm3": 11.73, "volume_Å3_per_atom": 18.43, "magnetic_order": "none", "formation_energy_with_spin_orbit_eV_per_atom": -0.908, "band_gap_with_spin_orbit_eV": 0.0, "states_at_fermi_level_with_spin_orbit_per_eV_per_atom": 0.41, "dimensions_of_bonding": 3, "is_polar": false, "nearest_neighbours_Å": {"Pt–Ga": 2.47, "Y–Ga": 3.15}, "neighbours": {"Y": "6 Ga (4 at 3.15 and 2 at 3.25 Å), 10 Pt (8 at 3.35 and 2 at 3.38 Å) and 1 Y at 3.85 Å", "Pt1": "4 Ga at 2.50 Å, 4 Pt at 2.74 Å and 4 Y at 3.38 Å [icosahedron]", "Pt2": "4 Ga at 2.61 Å, 4 Pt (2 at 2.74 and 2 at 2.78 Å) and 4 Y at 3.35 Å [icosahedron]", "Pt3": "4 Ga at 2.47 Å, 2 Pt at 2.78 Å and 4 Y at 3.35 Å", "Ga": "5 Pt (2 at 2.47, 1 at 2.50 and 2 at 2.61 Å), 1 Ga at 2.93 Å and 3 Y (2 at 3.15 and 1 at 3.25 Å)"}, "lowest_mixture_of_other_formulas": [{"formula": "Y4Pt7Ga6", "space_group": "Im-3m", "share_of_atoms": 0.515, "formation_energy_eV_per_atom": -1.127, "structure_is_from": "our own calculations"}, {"formula": "YPt3Ga2", "space_group": "P6_3/mmc", "share_of_atoms": 0.364, "formation_energy_eV_per_atom": -1.028, "structure_is_from": "Alexandria"}, {"formula": "PtGa", "space_group": "P6_3/mmc", "share_of_atoms": 0.121, "formation_energy_eV_per_atom": -0.708, "structure_is_from": "Alexandria"}], "energy_above_that_mixture_meV_per_atom": 110}, "notes_on_the_results": {"notes": ["DFT reaches this structure both by itself and after a learned potential has taken the relaxation's first steps. No distortion of lower symmetry was looked for, except any that an order of spins or orbitals brings, so the crystal may be unstable against one.", "No lower state came from starting with parallel or opposed spins."]}, "run_times": {"relaxation_and_ground_state": ["The learned potential PET-MAD, first guess at the structure, which DFT may not use (11 atoms): 16 s on 4 vCPUs (AMD EPYC).", "Our DFT code, r²SCAN single point, 10 runs (11 atoms): from 11 s (48 k-points, spin-polarised) to 29 s (189 k-points, spin-polarised, light settings) on 4 vCPUs (AMD EPYC), summing to 3.0 min.", "Our DFT code, r²SCAN single point, 4 runs (22 atoms, 96 k-points, spin-polarised, light settings): 19 to 22 s each on 16 vCPUs (AMD EPYC), summing to 83 s.", "Our DFT code, r²SCAN relaxation (11 atoms, 192 k-points, 6 steps): 9 s on 16 vCPUs (AMD EPYC).", "Our DFT code, r²SCAN relaxation (11 atoms, 75 k-points, 5 steps): 16 s on 4 vCPUs (AMD EPYC).", "Our DFT code, r²SCAN single point with band energies (11 atoms, 245 k-points, bands at 198 k-points): 14 s on 16 vCPUs (Intel Xeon).", "Our DFT code, r²SCAN single point with density of states (11 atoms, 108 k-points, 864-point k-mesh for the density of states): 9 s on 16 vCPUs (AMD EPYC).", "Our DFT code, r²SCAN+SOC single point with density of states (11 atoms, 108 k-points, 864-point k-mesh for the density of states): 35 s on 16 vCPUs (AMD EPYC).", "Together these used 54 vCPU-minutes."]}}